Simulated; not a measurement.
{"formula": "BiPdTe", "space_group": "P2_13", "property": "surface energy and work function", "of": {"face": "(1 1 1)", "terminations": ["half a plane of Te, with 3 Bi at 0.99 Å beneath it as cut", "half a plane of Te, with Bi at 1.03 Å beneath it as cut"]}, "method": {"name": "r²SCAN+rVV10 on a slab", "program": "dft", "known_error": "In our r²SCAN tests, work functions were 0.2 eV too low on average and up to 0.7 (37 faces of 16 crystals), and five elements' mean surface energies within 21% of measurement; compounds' are untested."}, "notes": ["The surface stress is rough: in our test on one face of a metal, it went from 0.8 to 1.9 N/m with the mesh and the thickness.", "The cut leaves half of one plane on each side, and a face that ends in a whole plane can have very different values.", "The cut breaks 5.8 Pd–Te (2.75 Å), 3.9 Bi–Pd (2.78 Å) and 3.2 Bi–Te (2.98 Å) bonds per nm², besides 15.5 Bi–Te (3.69 to 3.75 Å) contacts, for the two new faces together.", "The slab's two sides differ, so its energy and stress are their means, and any pair of numbers is in the order of the terminations.", "The slab is bare and stoichiometric. A learned potential (PET-OMat) chose its cut and starting positions, from which r²SCAN+rVV10 relaxed it, with its middle held. A reconstruction may have been missed, and no other thickness was tried.", "The values leave out spin–orbit coupling."], "structure": {"cell": {"a": 6.688}, "sites": [["Bi", "4a", 0.3688, 0.3688, 0.3688], ["Pd", "4a", 0.0038, 0.0038, 0.0038], ["Te", "4a", 0.626, 0.626, 0.626]], "relaxed_in": "r²SCAN+rVV10", "starting_structure": "a calculated one from the Materials Project", "slab": {"atoms": 72, "thickness_A": 11.6, "surface_cell": {"a": 9.46, "b": 16.38, "gamma": 90.0}}}, "values": {"mean_surface_energy_J_per_m2": 0.9, "work_function_eV": [4.53, 4.84], "mean_tensile_surface_stress_averaged_over_directions_N_per_m": 1.2, "outer_atoms_move_out_from_slab_middle_A": [{"Te": -0.13}, {"Te": -0.12}]}, "ground_state": {"method": "r²SCAN+rVV10", "program": "dft", "energy_above_hull_meV_per_atom": 0, "magnetic_order": "none"}, "notes_on_the_results": {"notes": ["Another cut of this face gives 0.93 J/m², as the mean of its two sides.", "Another cut of this face gives 0.89 J/m², as the mean of its two sides."]}, "run_times": {"this_property": ["The learned potential PET-OMat, first guess at the structure, which DFT may not use (12 atoms): 11 s on 4 vCPUs (AMD EPYC).", "The learned potential PET-OMat, screening and relaxations of candidate slabs, 3 runs (at most 112 atoms): from 1.9 min (1 face) to 5.0 min (7 faces) on 16 vCPUs (AMD EPYC), summing to 9.1 min.", "r²SCAN+rVV10 relaxation in a fixed cell, 7 runs (cell with vacuum): from 47 s (36 atoms, 16 k-points, 5 steps) to 7.6 min (72 atoms, 12 k-points, 8 steps) on 16 vCPUs (AMD EPYC), summing to 22 min.", "r²SCAN+rVV10 single point, 11 runs: from 32 s (12 atoms, 810 k-points) to 4.9 min (72 atoms, 24 k-points, cell with vacuum) on 16 vCPUs (AMD EPYC), summing to 21 min.", "Together these used 14 vCPU-hours.", "These runs were for 7 cuts of its faces together."]}}